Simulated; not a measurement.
{"formula": "CdIn2GeAs4", "space_group": "I-42m", "property": "point defect", "of": {"defect": "Al on Ge's site"}, "method": {"name": "HSE06 supercell at one k-point, with the atoms held where r²SCAN+rVV10 left them after a search in PBEsol, and corrected for its size", "program": "VASP 6.6.1, with our DFT code for the band gap and the permittivities, and pydefect 0.10.1 for the correction", "known_error": "Only two deep acceptors' levels were checked, which were 0.06 and 0.13 eV deeper than measured."}, "notes": ["Charges from +1 to −1 were calculated, in a supercell of 48 atoms whose images lie 11.2 Å apart. There, at one mean-value k-point, away from Γ, VASP relaxed seven defect structures with PBEsol, and then, with r²SCAN+rVV10, the best at each charge that the defect held. A relaxation stops, often at its first step in the second functional, once it is predicted to gain under 4 meV more in the first or 8 meV in the second, and that gain is counted. One that runs out of steps may have up to 50 meV left. The size correction (after Kumagai and Oba) uses a static permittivity of 15.4 to 15.5 by axis, from our DFT code's perturbation theory with r²SCAN. That functional gives this crystal a direct gap of only 0.16 eV, so the permittivity is a rough one, from a coarse k-mesh that avoids the points of high symmetry.", "Only the nearest neighbours are listed, so longer bonds may be left out.", "A shallow level's depth isn't the hybrid's own, since the model takes its mass and permittivity from the study in r²SCAN."], "caution": "Some of these results are doubtful; see the notes after them.", "values": {"host_band_gap_eV": 0.47, "stable_charges": [0, -1], "transition_levels": [{"charges": "0/-1", "above_valence_band_eV": 0.02, "below_conduction_band_eV": 0.45, "kind": "shallow acceptor"}]}, "structure": {"cell": {"a": 6.024, "c": 11.69}, "sites": [["Cd", "2a", 0, 0, 0], ["In", "4d", 0, 0.5, 0.25], ["Ge", "2b", 0, 0, 0.5], ["As", "8i", 0.235, 0.235, 0.3811]], "relaxed_in": "r²SCAN+rVV10", "starting_structure": "a calculated one from the Alexandria database"}, "ground_state": {"method": "r²SCAN+rVV10", "program": "our DFT code", "energy_above_hull_meV_per_atom": 6, "magnetic_order": "none"}, "notes_on_the_results": {"notes": ["VASP then ran HSE06 on two of the defect's structures and on the perfect cell, with the atoms held. Those are the states that were stable in r²SCAN or might become so, and the hybrid hasn't tested any other charge. The valence-band top is the perfect cell's highest level, moved by r²SCAN's step from its k-point to the true top, and the gap of 0.5 eV is HSE06's by our DFT code.", "As the Fermi level rises through the gap, the defect's charge goes from 0 to −1. (0/−1) is shallow: no deeper state of its hole was found, and a hydrogen-like model with a calculated band mass of 0.37 free-electron masses binds it by roughly 0.021 eV. No positive state was found to be stable in the gap.", "Counting from the valence-band top, the study from r²SCAN+rVV10's energies, in the same gap, has (0/−1) shallow, about 0.021 eV from the valence-band top by a hydrogen-like model.", "At a charge of −1, it has 4 As at 2.43 Å, where Ge had 4 As at 2.44 Å.", "In HSE06 some of the charge is in a band at a charge of 0, so that state is left out.", "These further numbers aren't settled. A state at a charge of 0 isn't counted, since some of the charge is in a band. If it is counted, then by HSE06's own states, at 0 and −1, (0/−1) lies 0.00 eV above the valence-band top. The energy of so spread a hole depends on the cell. At its one k-point, the perfect crystal's highest filled level lies 0.28 eV below the valence-band top, and the hole gains up to 0.10 eV by exchange with itself.", "The remaining notes are on the crystal's structure and ground state.", "In r²SCAN+rVV10, a gap as narrow as this crystal's is often half the real one, or less."]}, "run_times": {"this_property": ["Our DFT code, r²SCAN single point, 2 runs (8 atoms): 11 s (75 k-points) and 14 s (200 k-points) on 4 vCPUs (AMD EPYC).", "Our DFT code, r²SCAN single point with band energies, 5 runs (8 atoms, 5×5×5 k-mesh): from 8 s (bands at 4 k-points) to 22 s (bands at 70 k-points) on 4 vCPUs (AMD EPYC), summing to 64 s.", "Our DFT code, HSE06 single point (8 atoms, 75 k-points): 41 s on 16 vCPUs (AMD EPYC).", "Our DFT code, HSE06 single point with band energies (8 atoms, 75 k-points, bands at 3 k-points): 69 s on 16 vCPUs (AMD EPYC).", "Our DFT code, r²SCAN DFPT permittivity and Born charges with their ground state (8 atoms, 75 k-points): 11 min on 4 vCPUs (AMD EPYC).", "Our DFT code, r²SCAN DFPT Γ-point phonons with their ground state (8 atoms, 75 k-points): 10 min on 16 vCPUs (AMD EPYC).", "pydefect, finite-size charge corrections, 7 runs: 2 to 3 s each on 4 vCPUs, summing to 15 s.", "Its runs, timed or not, include those on the perfect crystal, and the semilocal search for the defect's structures."]}}